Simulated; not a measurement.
{"material": "amorphous Hf₅₄Y₃₀Al₁₆ oxynitride with 40% N", "family": "amorphous high-κ oxides", "design": {"base": "Hf", "second": "Y", "second_percent": 30, "third": "Al", "third_percent": 16, "fourth": null, "fourth_percent": 0, "nitrogen": 40}, "nominal_atomic_percent": {"Al": 6.46, "Hf": 21.82, "N": 23.84, "O": 35.76, "Y": 12.12}, "method": "One cell of this glass, which learned potentials quenched from the melt and DFT then relaxed. One cell's values scatter about the glass's. Springs kept the hot anions from pairing. So fast a quench leaves more disorder than a real glass has, and the composition may really crystallise or unmix. VASP then calculated the cells in r²SCAN+rVV10 at one k-point, without spin. A cell counts as relaxed if no force is over 0.15 eV/Å. A learned potential proposes how the ions follow a strain or a field, and directions in which it slides are pinned. That can leave one cell's modulus a fifth too high. The moduli are Voigt's averages, an upper bound. Neighbours are counted within 1.32 times the cation's usual distance to its three nearest anions, and their means are over the cations. The mean bond length averages each kind of bond's median. The formation energy is from the elements' crystals and molecules, whose runs had their own cutoff and k-meshes, with no correction. The electrons' responses are plain r²SCAN's. The spectrum is of independent electrons on a finer mesh, with the empty bands raised by HSE06's shift. Tauc's line is fitted where α is 30,000 to 200,000 per cm, and no gap is given where it ends well below the cells' lowest transitions. The index is at 633 nm, from ε∞ in a finite field, with that spectrum's dispersion.", "check_against_measurements": {"summary": "Against measurements on dense films and bulk glasses of oxides and oxynitrides, this method's mean error, and its root-mean-square error in a change, were: density 1% low and 5% (45 cases); Young's modulus 18% low and 21% (29 cases); index 1% high and 3% (34 cases); dielectric constant κ 3% low and 37% (76 cases); Tauc gap 13% low and 23% (31 cases, and 1 with no value). Over amorphous materials of all sorts, they were 1% high and 2% for 50 bond lengths, and 1% high and 13% for 53 coordination numbers. No formation energy or thermal conductivity was compared.", "properties": {"density": {"bar": "met", "least_change_taken_as_resolved": "12%"}, "Young's modulus": {"bar": "missed, with an error in a change of 21% (23% among films), against a bar of 11% and 64% for predicting no change", "least_change_taken_as_resolved": "26%"}, "refractive index": {"bar": "missed, with an error in a change of 4.1% among films, against a bar of 3.5% and 19% for predicting no change", "least_change_taken_as_resolved": "7%"}, "dielectric constant κ": {"bar": "missed, with an error in a change of 37% (45% among films), against a bar of 15% and 90% for predicting no change", "least_change_taken_as_resolved": "57%"}, "Tauc gap": {"bar": "missed, with an error in a change of 23%, against a bar of 9% and 39% for predicting no change", "least_change_taken_as_resolved": "26%"}, "mean bond length": {"bar": "missed, with an error in a change of 2.7% among films, against a bar of 2% and 22% for predicting no change", "least_change_taken_as_resolved": "4%"}, "mean coordination number": {"bar": "missed, with an error in a change of 13% (15% among films), against a bar of 10% and 69% for predicting no change", "least_change_taken_as_resolved": "17%"}}}, "atoms_in_the_cell": {"Al": 7, "Hf": 21, "N": 23, "O": 36, "Y": 12}, "density_g_per_cm3": 7.741, "youngs_modulus_gpa": 149.314, "mean_coordination": 5.775, "mean_bond_length_angstrom": 2.163, "formation_energy_ev_per_atom": -2.908, "static_dielectric_constant": 22.198, "refractive_index": 2.292, "tauc_gap_ev": 3.558, "bulk_modulus_gpa": 139.693, "shear_modulus_gpa": 56.479, "electronic_dielectric_constant": 4.991, "hse06_gap_between_levels_at_gamma_ev": 3.652, "failures": [], "structure_from_the_learned_potential": {"cubic_cell_side_angstrom": 10.828, "positions_angstrom": {"Al": [[7.674, 9.076, 6.463], [5.027, 5.959, 3.802], [1.141, 4.716, 6.742], [1.763, 7.829, 5.532], [4.621, 2.497, 3.042], [3.47, 3.955, 8.038], [1.304, 10.157, 10.572]], "Hf": [[10.563, 10.371, 4.945], [3.778, 0.962, 10.12], [8.861, 0.268, 9.428], [5.874, 0.675, 6.744], [6.467, 0.581, 1.127], [9.212, 8.314, 0.242], [7.42, 0.826, 4.039], [10.385, 8.587, 8.055], [6.355, 6.193, 9.523], [7.712, 6.211, 6.399], [9.669, 0.239, 1.821], [1.716, 1.63, 2.295], [6.266, 3.285, 9.097], [3.038, 9.827, 7.429], [0.348, 4.928, 1.122], [5.641, 3.617, 5.652], [8.626, 3.016, 0.59], [9.543, 5.579, 9.037], [5.859, 9.152, 8.921], [7.264, 8.595, 3.469], [1.356, 8.395, 2.294]], "N": [[4.048, 8.297, 8.446], [9.899, 1.44, 0.17], [5.897, 7.17, 2.748], [5.825, 2.04, 4.398], [6.027, 5.581, 5.361], [8.156, 7.728, 5.091], [4.232, 2.871, 9.438], [6.649, 7.696, 7.54], [3.185, 1.482, 3.607], [0.609, 8.64, 4.297], [10.799, 9.419, 1.139], [0.907, 6.417, 2.449], [2.052, 0.984, 0.42], [8.001, 1.678, 2.197], [9.233, 4.454, 2.119], [7.739, 4.892, 8.266], [4.379, 4.362, 2.961], [6.581, 2.568, 7.141], [6.565, 10.11, 5.345], [10.092, 4.108, 10.37], [6.076, 10.228, 2.677], [0.133, 0.957, 3.34], [6.526, 4.476, 0.013]], "O": [[1.211, 0.062, 6.186], [4.379, 6.395, 10.725], [9.565, 6.886, 7.395], [10.776, 10.199, 9.344], [1.13, 3.552, 2.362], [0.968, 3.643, 5.204], [3.329, 8.712, 5.686], [8.892, 1.702, 5.164], [6.349, 8.019, 10.499], [10.561, 4.361, 7.724], [1.921, 3.018, 7.746], [1.433, 8.315, 7.334], [8.142, 10.158, 0.541], [8.842, 10.111, 3.573], [10.767, 7.253, 9.811], [3.926, 0.443, 6.142], [2.341, 10.75, 9.067], [3.527, 6.473, 4.647], [4.922, 1.985, 1.298], [2.51, 5.523, 7.712], [4.776, 0.075, 8.36], [8.992, 4.796, 5.268], [3.2, 9.017, 2.704], [5.12, 10.341, 10.769], [9.652, 1.65, 8.224], [8.342, 6.472, 10.55], [8.649, 7.654, 2.197], [7.245, 10.498, 7.949], [2.037, 4.914, 10.776], [7.292, 1.766, 10.11], [5.033, 5.086, 8.287], [2.324, 8.644, 0.211], [1.014, 6.17, 5.532], [9.429, 9.652, 6.579], [8.667, 8.957, 9.228], [3.791, 3.615, 6.232]], "Y": [[4.465, 6.813, 6.718], [7.449, 5.803, 1.688], [4.254, 10.251, 4.147], [8.838, 3.136, 6.904], [0.491, 2.481, 9.389], [9.922, 3.152, 3.805], [4.175, 4.327, 0.576], [9.999, 6.693, 4.16], [2.272, 1.901, 5.762], [2.46, 6.921, 9.604], [4.639, 8.358, 1.131], [2.216, 4.995, 3.833]]}}, "structure_relaxed_by_dft": {"cubic_cell_side_angstrom": 10.818, "positions_angstrom": {"Al": [[7.668, 9.065, 6.471], [4.994, 5.987, 3.81], [1.128, 4.702, 6.741], [1.828, 7.768, 5.491], [4.63, 2.502, 3.04], [3.459, 3.955, 8.022], [1.302, 10.134, 10.56]], "Hf": [[10.553, 10.341, 4.94], [3.781, 0.952, 10.102], [8.875, 0.271, 9.4], [5.865, 0.684, 6.738], [6.472, 0.586, 1.113], [9.18, 8.31, 0.225], [7.423, 0.827, 4.035], [10.399, 8.563, 8.029], [6.334, 6.202, 9.529], [7.709, 6.204, 6.398], [9.67, 0.246, 1.808], [1.717, 1.635, 2.29], [6.263, 3.294, 9.073], [3.027, 9.814, 7.419], [0.337, 4.955, 1.12], [5.627, 3.632, 5.625], [8.588, 3.041, 0.577], [9.53, 5.584, 9.032], [5.882, 9.159, 8.93], [7.255, 8.596, 3.476], [1.351, 8.405, 2.292]], "N": [[4.069, 8.282, 8.461], [9.878, 1.454, 0.153], [5.867, 7.196, 2.76], [5.812, 2.028, 4.397], [5.998, 5.607, 5.358], [8.168, 7.727, 5.092], [4.219, 2.865, 9.414], [6.651, 7.674, 7.565], [3.17, 1.525, 3.616], [0.622, 8.615, 4.305], [10.78, 9.412, 1.129], [0.925, 6.42, 2.454], [2.049, 0.962, 0.424], [8.001, 1.689, 2.198], [9.224, 4.487, 2.125], [7.718, 4.887, 8.246], [4.398, 4.371, 2.974], [6.577, 2.576, 7.11], [6.553, 10.089, 5.341], [10.066, 4.108, 10.363], [6.087, 10.233, 2.669], [0.149, 0.944, 3.348], [6.538, 4.459, 0.02]], "O": [[1.217, 0.022, 6.196], [4.391, 6.38, 10.728], [9.562, 6.869, 7.372], [10.766, 10.151, 9.342], [1.116, 3.554, 2.342], [0.921, 3.618, 5.207], [3.37, 8.71, 5.684], [8.894, 1.679, 5.165], [6.36, 8.016, 10.515], [10.55, 4.352, 7.741], [1.914, 3.014, 7.722], [1.462, 8.276, 7.316], [8.138, 10.158, 0.522], [8.844, 10.107, 3.564], [10.754, 7.24, 9.8], [3.912, 0.458, 6.144], [2.341, 10.71, 9.071], [3.471, 6.486, 4.647], [4.902, 1.985, 1.289], [2.499, 5.515, 7.706], [4.769, 0.065, 8.352], [8.969, 4.774, 5.265], [3.195, 9.045, 2.704], [5.129, 10.332, 10.755], [9.683, 1.64, 8.204], [8.325, 6.463, 10.537], [8.622, 7.659, 2.187], [7.242, 10.507, 7.932], [2.028, 4.889, 10.756], [7.284, 1.767, 10.08], [5.018, 5.073, 8.281], [2.324, 8.628, 0.217], [1.01, 6.134, 5.529], [9.421, 9.64, 6.585], [8.655, 8.944, 9.189], [3.773, 3.626, 6.203]], "Y": [[4.471, 6.817, 6.73], [7.416, 5.81, 1.71], [4.253, 10.262, 4.145], [8.85, 3.121, 6.898], [0.504, 2.508, 9.404], [9.892, 3.147, 3.794], [4.167, 4.306, 0.577], [9.994, 6.681, 4.164], [2.244, 1.883, 5.767], [2.46, 6.902, 9.594], [4.626, 8.369, 1.127], [2.221, 4.931, 3.858]]}}, "run_times": ["melt and quench on the learned potential PET-MAD-S 1.6 (with VASP's single points, to correct its pressure), 6 runs (99 atoms): 5,927 to 6,587 s each on 4 vCPUs (AMD EPYC, Intel Xeon).", "r²SCAN+rVV10 relaxation in VASP, 6 runs (99 atoms): 351 to 2,040 s each on 16 vCPUs (AMD EPYC, Intel Xeon).", "r²SCAN response to a field in VASP, 4 runs (99 atoms): 823 to 2,092 s each on 16 vCPUs (AMD EPYC, Intel Xeon).", "r²SCAN+rVV10 force constants in VASP, 4 runs (99 atoms): 491 to 962 s each on 16 vCPUs (AMD EPYC, Intel Xeon).", "r²SCAN+rVV10 elastic constants in VASP, 6 runs (99 atoms): 734 to 1,566 s each on 16 vCPUs (AMD EPYC, Intel Xeon).", "HSE06 levels in VASP, 4 runs (99 atoms): 181 to 409 s each on 16 vCPUs (AMD EPYC, Intel Xeon).", "r²SCAN optical spectrum in VASP, 4 runs (99 atoms): 600 to 1,168 s each on 16 vCPUs (AMD EPYC, Intel Xeon)."]}